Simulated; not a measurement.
{"film": "amorphous In–Mg–Zn oxide (In:Mg:Zn = 3:1:2)", "defect": "one added H", "series": "Added H atoms in amorphous In–Mg–Zn oxide (In:Mg:Zn = 3:1:2), from site to site", "method": "Plane-wave PAW DFT in our DFT code, at the one k-point (¼, ¼, ¼) and at the film's own fixed lattice. r²SCAN found the structures, with the middle of a smooth cutoff at 330 eV in the searches and then at 540 eV. HSE06, DD-PBE0 and HISS are single points at those structures, at 510 eV. DD-PBE0 has 1/ε∞ = 0.265 of exact exchange, by the film's calculated ε∞, and HISS is a double range-separated hybrid. An even number of electrons was relaxed without spin, and then tested for a lower magnetic state in r²SCAN, but in the hybrids only at saddles with a narrow gap. \"HSE06, relaxed\" is no single point, but has each structure converged again in HSE06. At each charge DFT relaxed starting structures about the site, and for a full shell that stayed there a learned potential proposed more. The lowest form at the site was taken, which needn't be the lowest in the cell. Where hops were searched, it then settled, step by step, into any lower minimum that it reaches with its electrons kept, either over less than 0.2 eV or, if that minimum is no hop away, by a way no higher than its lowest hop. Values are for the settled form unless they say otherwise. H was searched throughout one sphere, of radius 3.5 Å about an O, so its forms lie at different places. At +1 it's a hydroxyl. At −1 it was searched as H⁻ on metal, and separately as a hydroxyl beside two electrons that metals trap within 4.2 Å of the H, and a level takes the lower of those in each method unless it says otherwise. That second search mostly began by drawing two metals together as the O between them made way, or by making room for a lone pair on any Sn, Sb or Ge. It had no learned potential, hops or settling, so how fast its form arises is unknown, and charge 0 wasn't started from it. A hop moves an O or H by over 1.5 Å to another site, or changes what an H is bonded to. It keeps any trapped electrons at every minimum and saddle on its way, and in r²SCAN has a barrier back of at least 0.15 eV. Its barrier is r²SCAN's highest saddle over the start, with no zero-point energy or correction for images. Where it has several, those within 0.1 eV of that one were tested too, and some lower ones, as where its prefactor is large. Its rate adds the waiting time over any of them that lengthens the wait by a quarter or more in some method. An untested one may still be the slowest. A rate is along that one way, and counts no time in any minimum but the start. A hop's end may fall further. A single hop may be undone, so these aren't the activation energies of diffusion. Climbing-image nudged elastic bands (NEBs) ran towards the likeliest neighbouring minima. A saddle was sought at each hump, and any that converged was relaxed down both sides, until saddles, or NEBs with no hump, joined the two ends, or a few rounds had run. The lowest hops found are given, with each sort of end in turn. Rates are from harmonic transition-state theory with quantum modes and no thermal expansion, times Skodje and Truhlar's tunnelling factor for a parabolic barrier. A prefactor is one saddle's rate divided by exp(−barrier/kT), so it includes the zero-point energy, which the barrier leaves out. Every method's rate has r²SCAN's prefactor, in which any other mode within 15 cm⁻¹ of zero counts as 15. The modes are the whole cell's, at the lower cutoff. Structures and charges are r²SCAN's. A metal counts as bonded to O and to H within 2.65 and 2.45 Å for In, 2.65 and 2.45 Å for Mg and 2.5 and 2.25 Å for Zn. A bond to O is broken or made if it passes that by 0.15 Å on both sides. Coordinates are in Å from the O, the vacant site, the H or the middle of two H.", "film's_making": "The film is modelled by 6 cubic and periodic cells of 162 atoms, with no surface and no hydrogen of their own. They're fully oxidised (In at +3, Mg at +2, Zn at +2), so no cation dopes them, and they have no carriers. A learned potential cooled each from a melt, at 30 K/ps from 1,900 to 700 K, at no pressure. Its cations began mixed at random, and cells so small can't show whether they would separate. 1 more of this film's cells was dropped for beginning to crystallise. r²SCAN relaxed the cells to zero pressure, though a cube keeps a shear stress, mostly of 1 to 2 GPa, and aged them: it put a vacancy (neutral, and +2) or a proton at each O, or a hydride beside each metal atom, relaxed, undid that and relaxed again, and kept forms that were over 0.04 eV lower with no O–O or metal–metal bond. A wider search can still find lower ones. A sputtered or ALD film isn't made so, and its structure may differ.", "known_errors": "A random sample of defects was repeated, across some tens of amorphous oxides of In or Sn with various other cations. At the same structures, 55 r²SCAN barriers differed in VASP by 0.04 eV (root mean square; 5% of their mean). Against the RPA at the same structures, 227 barriers differed by 14% of their mean in r²SCAN, 8% in HSE06, 7% in DD-PBE0 and 18% in HISS (root mean squares). On average r²SCAN's were 7% lower, and HISS's 7% higher. The following tests are of the same methods in amorphous In–Ga–Zn oxides, and not in this film. At 34 sites r²SCAN's search was repeated with twice the effort and another seed. Of their 50 lowest barriers, 37 stayed within 0.05 eV. The rest moved by a median of 24%, and three several-fold, mostly as the defect began in another form. At the full cutoff and with opposite finite differences, 12 hops' r²SCAN prefactors moved by 0.08 of a decade (root mean square; 20%), but the harmonic approximation itself wasn't tested. Converged again in cells eight times as large, in r²SCAN at the lower cutoff, 61 barriers moved by 0.10 eV (root mean square; 12% of their mean), and most where the defect rearranges the film widely. Nine more had saddles whose filled level lay over r²SCAN's conduction edge or within 0.3 eV of it, and at least four of those ionised. Even with their electrons kept at the defect, the nine fell by 25% on average (17% in HSE06 at those structures), and two by over 75%. ", "lab_check": "Nothing that this method gives for defects in this film has been checked against measurements. Against six measured amorphous oxides with Sn or Mg, HSE06's gaps were on average 31% too narrow, and HISS's and DD-PBE0's 12 and 15% off (root mean squares). What follows is of the same method in oxides of In, Ga and Zn alone. We found no measurement of single hops in a film, or of H⁻'s, so only H⁺'s long-range diffusion was tested. For H⁺ in crystalline In₂O₃, HSE06's diffusivity at 450 °C was 6 times the measured one, within our bar of 30 times, but its activation energy was 44% (0.21 eV) too high, which misses our bar of 25%. In amorphous InGaZnO₄, HSE06's diffusivity (a geometric mean of eight cells) was off from four measured ones by a factor of 12 (from the logarithms' root mean square), within the bar of 30, being about 12 times too low at 100 °C and 19 times too high at 400. Its activation energy was 54% (0.44 eV) over the slope through those four, which misses the bar of 25%, and the other methods' were 46 to 68% over. The search was widened after the first comparison, in which HSE06 had a factor of 14 and 61%. The four are from one study, by way of a later paper's figure, of films rich in H whose ratio we took to be 1:1:1, and don't lie on one line: deuterium's slope up to 200 °C is 0.89 eV, and H's from 300 °C is 1.29. In crystalline ZnO, where we set no bar as measured slopes disagree, HSE06's diffusivity at 300 °C was about 85 times two measured ones, which traps may lower. Models of films' anneals and transistors' drift that were built on like calculations have missed their tests against measurements.", "cell": {"atoms": "In36 Mg12 Zn24 O90", "side_Å": 12.67, "film's_density_g/cm³": 5.93}, "site": "cell 2, site 137, an O that was chosen at random, apart from its cell's others", "charges": [{"charge": "+1", "start": {"hydrogen_is": "a hydroxyl", "hydrogen": [{"nearest_O_Å": 1.009, "next_O_Å": 1.61, "between_those_O_Å": 2.61, "nearest_O's_metals": "Mg at 1.99 Å (4 O), Mg at 2.06 Å (5 O), In at 2.22 Å (6 O)", "Bader_charge_e": 0.61}]}, "search": "18 relaxations at neighbouring places, 32 NEBs and 39 saddles", "hops": [{"hop": "the proton moves to another O", "saddles_on_the_way": 3, "H_moves_Å": [1.0], "film's_change": {"furthest_move": "O by 1.79 Å", "move_over_0.5_Å": "10 O, 2 In and 1 Zn", "bonds_broken": "5 In–O, 2 Mg–O and 3 Zn–O", "bonds_made": "5 In–O and 3 Zn–O"}, "saddle": {"its_unstable_mode_moves_most": "H", "hydrogen": [{"nearest_O_Å": 1.217, "next_O_Å": 1.23, "between_those_O_Å": 2.4, "nearest_O's_metals": "Zn at 1.91 Å (4 O), In at 2.17 Å (5 O), In at 2.50 Å (6 O)", "Bader_charge_e": 0.6}], "atoms_within_3.5_Å_of_the_moving_H_xyz": "H 0.00 0.00 0.00; O 0.87 -0.83 -0.20; O -0.84 0.87 -0.23; In -0.65 -0.17 -2.08; Mg -0.22 1.97 1.27; O 1.59 2.02 0.37; In 2.67 0.26 0.34; O -1.79 -0.25 2.13; Zn 0.58 -2.71 -0.42; In -2.81 0.19 0.35; O -2.61 -1.16 -1.29; Mg -0.37 -1.25 2.86; O 0.98 0.99 -2.88; Zn 1.35 2.44 -1.59", "imaginary_wavenumber_cm⁻¹": 878}, "end": {"hydrogen_is": "a hydroxyl", "hydrogen": [{"nearest_O_Å": 0.999, "next_O_Å": 1.7, "between_those_O_Å": 2.58, "nearest_O's_metals": "Mg at 1.98 Å (4 O), In at 2.20 Å (6 O), In at 2.23 Å (6 O)", "Bader_charge_e": 0.58}]}, "end_over_the_start_eV": {"r²SCAN": 0.85, "HSE06": 0.68, "DD-PBE0": 0.66, "HISS": 0.47, "HSE06, relaxed": 0.68}, "barrier_eV": {"r²SCAN": 1.02, "HSE06": 0.86, "DD-PBE0": 0.85, "HISS": 0.72, "HSE06, relaxed": 0.86}, "barrier's_range_across_methods": {"eV": 0.31, "percent_of_their_mean": 35}, "zero-point_change_eV": -0.01, "rates": {"100 °C": {"prefactor_THz": 3.9, "log10_of_the_rate_per_second": {"r²SCAN": -1.2, "HSE06": 1.0, "DD-PBE0": 1.1, "HISS": 2.9, "HSE06, relaxed": 1.0}, "range_in_decades": 4.1, "H's_rate_over_D's": 4.0}, "250 °C": {"prefactor_THz": 2.0, "log10_of_the_rate_per_second": {"r²SCAN": 2.4, "HSE06": 4.0, "DD-PBE0": 4.1, "HISS": 5.4, "HSE06, relaxed": 4.0}, "range_in_decades": 2.9, "H's_rate_over_D's": 2.6}, "400 °C": {"prefactor_THz": 1.4, "log10_of_the_rate_per_second": {"r²SCAN": 4.5, "HSE06": 5.7, "DD-PBE0": 5.8, "HISS": 6.8, "HSE06, relaxed": 5.7}, "range_in_decades": 2.3, "H's_rate_over_D's": 2.1}}}, {"hop": "the proton moves to another O", "saddles_on_the_way": 3, "at_the_highest": "H turns on its O", "H_moves_Å": [3.44], "film's_change": {"furthest_move": "O by 0.93 Å", "move_over_0.5_Å": "2 O and 1 In", "bonds_broken": "2 In–O and 1 Zn–O", "bonds_made": "1 In–O and 2 Zn–O"}, "saddle": {"its_unstable_mode_moves_most": "H", "hydrogen": [{"nearest_O_Å": 0.967, "next_O_Å": 2.23, "between_those_O_Å": 2.92, "nearest_O's_metals": "Mg at 1.97 Å (5 O), Mg at 2.16 Å (5 O), In at 2.23 Å (6 O)", "Bader_charge_e": 0.53}], "atoms_within_3.5_Å_of_the_moving_H_xyz": "H 0.00 0.00 0.00; O 0.70 0.54 -0.40; Mg 1.68 -0.14 1.18; Zn -1.52 -1.26 1.03; O 0.25 -1.82 1.26; In -1.05 1.14 -1.65; O -2.26 -0.33 -0.50; O -0.59 1.61 2.38; Mg 1.60 2.48 -0.70; O -1.31 2.86 -0.46; O -0.59 -0.22 -3.15; Zn -0.61 -2.00 -2.54; O 0.93 -2.78 -1.69; O 2.17 2.29 1.27; Zn 0.49 -3.44 0.08; O 1.44 -0.35 3.16", "imaginary_wavenumber_cm⁻¹": 536}, "end": {"hydrogen_is": "a hydroxyl", "hydrogen": [{"nearest_O_Å": 1.019, "next_O_Å": 1.61, "between_those_O_Å": 2.63, "nearest_O's_metals": "In at 2.21 Å (6 O), In at 2.24 Å (5 O), In at 2.29 Å (6 O)", "Bader_charge_e": 0.61}]}, "end_over_the_start_eV": {"r²SCAN": 0.25, "HSE06": 0.22, "DD-PBE0": 0.21, "HISS": 0.18, "HSE06, relaxed": 0.21}, "barrier_eV": {"r²SCAN": 1.11, "HSE06": 1.1, "DD-PBE0": 1.11, "HISS": 1.11, "HSE06, relaxed": 1.1}, "barrier's_range_across_methods": {"eV": 0.02, "percent_of_their_mean": 1}, "zero-point_change_eV": -0.04, "rates": {"100 °C": {"prefactor_THz": 180.0, "log10_of_the_rate_per_second": {"r²SCAN": -0.7, "HSE06": -0.7, "DD-PBE0": -0.7, "HISS": -0.8, "HSE06, relaxed": -0.6}, "range_in_decades": 0.2, "H's_rate_over_D's": 1.3}, "250 °C": {"prefactor_THz": 180.0, "log10_of_the_rate_per_second": {"r²SCAN": 3.6, "HSE06": 3.6, "DD-PBE0": 3.6, "HISS": 3.5, "HSE06, relaxed": 3.7}, "range_in_decades": 0.1, "H's_rate_over_D's": 1.3}, "400 °C": {"prefactor_THz": 190.0, "log10_of_the_rate_per_second": {"r²SCAN": 6.0, "HSE06": 6.0, "DD-PBE0": 6.0, "HISS": 5.9, "HSE06, relaxed": 6.0}, "range_in_decades": 0.1, "H's_rate_over_D's": 1.3}}}, {"hop": "the proton moves to another O", "saddles_on_the_way": 4, "H_moves_Å": [3.99], "film's_change": {"furthest_move": "Zn by 0.91 Å", "move_over_0.5_Å": "1 Zn, 3 O and 1 In", "bonds_broken": "1 In–O and 2 Zn–O", "bonds_made": "2 In–O and 3 Zn–O"}, "saddle": {"its_unstable_mode_moves_most": "H", "hydrogen": [{"nearest_O_Å": 0.972, "next_O_Å": 2.03, "between_those_O_Å": 2.76, "nearest_O's_metals": "In at 2.07 Å (5 O), In at 2.20 Å (6 O), In at 2.35 Å (6 O)", "Bader_charge_e": 0.59}], "atoms_within_3.5_Å_of_the_moving_H_xyz": "H 0.00 0.00 0.00; O -0.91 0.25 -0.24; O 0.95 -1.78 -0.21; Mg 2.18 -0.19 -0.70; In -0.53 -1.58 -1.66; In -1.57 0.70 1.67; O 1.71 1.76 -0.46; O -0.29 -0.95 2.31; O 0.89 -0.17 -2.72; O 2.67 -0.22 1.29; Zn -0.58 -2.82 1.03; In -2.69 0.73 -1.43; Zn 2.30 1.78 1.47; In 0.91 2.19 -2.30; O -1.86 -2.84 -0.51; O -1.19 2.03 -2.58", "imaginary_wavenumber_cm⁻¹": 540}, "end": {"hydrogen_is": "a hydroxyl", "hydrogen": [{"nearest_O_Å": 1.013, "next_O_Å": 1.57, "between_those_O_Å": 2.57, "nearest_O's_metals": "Mg at 2.06 Å (5 O), In at 2.11 Å (5 O), Zn at 2.23 Å (5 O)", "Bader_charge_e": 0.61}]}, "end_over_the_start_eV": {"r²SCAN": 0.26, "HSE06": 0.25, "DD-PBE0": 0.26, "HISS": 0.31, "HSE06, relaxed": 0.26}, "barrier_eV": {"r²SCAN": 1.19, "HSE06": 1.21, "DD-PBE0": 1.22, "HISS": 1.28, "HSE06, relaxed": 1.21}, "barrier's_range_across_methods": {"eV": 0.08, "percent_of_their_mean": 7}, "zero-point_change_eV": -0.08, "other_saddles_that_slow_it": [{"over_r²SCAN's_highest_eV": {"r²SCAN": -0.08, "HSE06": -0.11, "DD-PBE0": -0.11, "HISS": -0.16}, "imaginary_wavenumber_cm⁻¹": 536, "zero-point_change_eV": -0.04, "prefactor_THz": {"100 °C": 180.0, "250 °C": 180.0, "400 °C": 190.0}}], "rates": {"100 °C": {"prefactor_THz": 290.0, "log10_of_the_rate_per_second": {"r²SCAN": -1.7, "HSE06": -1.9, "DD-PBE0": -2.0, "HISS": -2.8, "HSE06, relaxed": -2.0}, "range_in_decades": 1.1, "H's_rate_over_D's": 1.4}, "250 °C": {"prefactor_THz": 230.0, "log10_of_the_rate_per_second": {"r²SCAN": 2.8, "HSE06": 2.6, "DD-PBE0": 2.6, "HISS": 2.1, "HSE06, relaxed": 2.6}, "range_in_decades": 0.8, "H's_rate_over_D's": 1.3}, "400 °C": {"prefactor_THz": 220.0, "log10_of_the_rate_per_second": {"r²SCAN": 5.3, "HSE06": 5.2, "DD-PBE0": 5.2, "HISS": 4.8, "HSE06, relaxed": 5.2}, "range_in_decades": 0.6, "H's_rate_over_D's": 1.3}}, "notes": ["Its rates, and H's over D's (in r²SCAN), count the other saddle given too, while the barrier and the prefactor beside them are those of r²SCAN's highest alone. A height over it is from single points at both saddles, as the search left them, with spin tested only at a narrow gap. Relaxed HSE06 takes HSE06's."]}]}, {"charge": "−1", "start": {"hydrogen_is": "H on metal", "hydrogen": [{"nearest_O_Å": 2.435, "its_metals": "In at 1.78 Å (5 O), In at 1.81 Å (5 O)", "Bader_charge_e": -0.44}]}, "search": "40 relaxations at neighbouring places, 21 NEBs and 30 saddles", "hops": [{"hop": "from H on metal to a hydroxyl", "saddles_on_the_way": 2, "H_moves_Å": [1.75], "film's_change": {"furthest_move": "O by 0.69 Å", "move_over_0.5_Å": "1 O and 1 Zn", "bonds_broken": "1 Zn–O", "bonds_made": "1 Mg–O"}, "saddle": {"its_unstable_mode_moves_most": "H", "hydrogen": [{"nearest_O_Å": 1.459, "its_metals": "In at 1.94 Å (5 O), In at 1.98 Å (5 O)", "Bader_charge_e": -0.06}], "atoms_within_3.5_Å_of_the_moving_H_xyz": "H 0.00 0.00 0.00; O 0.39 -0.89 -1.09; In 0.22 1.56 -1.14; In -0.93 0.71 1.59; O -2.05 -1.14 0.49; O 2.36 1.04 -0.62; In 2.45 -1.17 -0.71; O -1.66 1.06 -2.05; In -0.89 -2.64 -0.86; O -0.03 -0.89 2.85; O 2.50 -0.96 1.46; In 2.55 1.23 1.59; O 0.69 1.54 2.79; Mg 0.63 -0.72 -3.20; O -2.57 2.11 0.53; O 0.01 -3.17 1.15; In -3.27 0.52 -0.70", "imaginary_wavenumber_cm⁻¹": 1187}, "end": {"hydrogen_is": "a hydroxyl", "hydrogen": [{"nearest_O_Å": 0.973, "next_O_Å": 2.21, "between_those_O_Å": 2.82, "nearest_O's_metals": "In at 2.14 Å (6 O), Mg at 2.21 Å (5 O), In at 2.22 Å (6 O), In at 2.64 Å (5 O)", "Bader_charge_e": 0.55}], "trapped_electrons": {"of_the_highest_filled_level": "In with 5 O has 15% (and gains 0.55 e), In with 5 O has 13% (and gains 0.53 e)", "closest_of_those_metals": "In–In at 2.85 Å, against 3.26 in the perfect film"}}, "end_over_the_start_eV": {"r²SCAN": -0.08, "HSE06": -0.2, "DD-PBE0": -0.18, "HISS": -0.05, "HSE06, relaxed": -0.2}, "barrier_eV": {"r²SCAN": 0.88, "HSE06": 0.89, "DD-PBE0": 0.91, "HISS": 1.06, "HSE06, relaxed": 0.89}, "barrier's_range_across_methods": {"eV": 0.19, "percent_of_their_mean": 20}, "zero-point_change_eV": -0.08, "rates": {"100 °C": {"prefactor_THz": 930.0, "log10_of_the_rate_per_second": {"r²SCAN": 3.1, "HSE06": 2.9, "DD-PBE0": 2.6, "HISS": 0.6, "HSE06, relaxed": 2.9}, "range_in_decades": 2.6, "H's_rate_over_D's": 3.7}, "250 °C": {"prefactor_THz": 330.0, "log10_of_the_rate_per_second": {"r²SCAN": 6.1, "HSE06": 5.9, "DD-PBE0": 5.7, "HISS": 4.3, "HSE06, relaxed": 5.9}, "range_in_decades": 1.8, "H's_rate_over_D's": 2.2}, "400 °C": {"prefactor_THz": 220.0, "log10_of_the_rate_per_second": {"r²SCAN": 7.8, "HSE06": 7.7, "DD-PBE0": 7.5, "HISS": 6.4, "HSE06, relaxed": 7.7}, "range_in_decades": 1.4, "H's_rate_over_D's": 1.9}}}, {"hop": "H moves among the metals", "saddles_on_the_way": 2, "at_the_highest": "a rearrangement on the way", "H_moves_Å": [2.46], "film's_change": {"furthest_move": "O by 1.95 Å", "move_over_0.5_Å": "5 O", "bonds_broken": "5 In–O, 1 Mg–O and 1 Zn–O", "bonds_made": "3 In–O, 2 Mg–O and 1 Zn–O"}, "saddle": {"its_unstable_mode_moves_most": "O", "hydrogen": [{"nearest_O_Å": 2.58, "its_metals": "In at 1.90 Å (4 O), In at 1.95 Å (5 O)", "Bader_charge_e": -0.47}], "moving_O's_metals": "Zn at 1.93 Å (4 O), In at 2.00 Å (5 O), In at 2.13 Å (5 O)", "atoms_within_3.5_Å_of_the_moving_O_xyz": "O 0.00 0.00 0.00; Zn 0.24 1.83 0.54; In -1.63 -1.09 -0.43; In 2.04 -0.46 -0.44; O -0.36 -2.46 0.81; In 0.28 -1.20 2.38; O 1.93 1.82 -0.54; O 2.16 -0.29 1.68; H 1.48 -0.31 -2.30; O -1.66 2.30 0.47; O -3.06 -0.58 0.90; O -0.27 1.81 -2.69; In -0.14 -0.25 -3.28; O -2.93 0.36 -1.55; O 2.13 -2.65 -0.61; O 0.61 2.46 2.41", "imaginary_wavenumber_cm⁻¹": 105}, "end": {"hydrogen_is": "H on metal", "hydrogen": [{"nearest_O_Å": 2.474, "its_metals": "In at 2.06 Å (5 O), In at 2.07 Å (5 O), In at 2.17 Å (5 O)", "Bader_charge_e": -0.52}]}, "end_over_the_start_eV": {"r²SCAN": 0.16, "HSE06": 0.06, "DD-PBE0": 0.05, "HISS": 0.01, "HSE06, relaxed": 0.05}, "barrier_eV": {"r²SCAN": 1.02, "HSE06": 1.01, "DD-PBE0": 1.01, "HISS": 1.03, "HSE06, relaxed": 1.0}, "barrier's_range_across_methods": {"eV": 0.04, "percent_of_their_mean": 4}, "zero-point_change_eV": -0.03, "rates": {"100 °C": {"prefactor_THz": 750.0, "log10_of_the_rate_per_second": {"r²SCAN": 1.1, "HSE06": 1.3, "DD-PBE0": 1.2, "HISS": 0.9, "HSE06, relaxed": 1.4}, "range_in_decades": 0.5, "H's_rate_over_D's": 1.3}, "250 °C": {"prefactor_THz": 670.0, "log10_of_the_rate_per_second": {"r²SCAN": 5.0, "HSE06": 5.1, "DD-PBE0": 5.1, "HISS": 4.9, "HSE06, relaxed": 5.2}, "range_in_decades": 0.3, "H's_rate_over_D's": 1.2}, "400 °C": {"prefactor_THz": 620.0, "log10_of_the_rate_per_second": {"r²SCAN": 7.2, "HSE06": 7.2, "DD-PBE0": 7.2, "HISS": 7.1, "HSE06, relaxed": 7.3}, "range_in_decades": 0.3, "H's_rate_over_D's": 1.1}}}]}], "note_on_the_runs": "A run of rough relaxations has up to four, with the time of all and the steps of the longest.", "run_times": ["rough r²SCAN relaxations of a search, in our DFT code, 17 runs (163 atoms): 82 to 1,675 s each on 4 vCPUs (AMD EPYC, Intel Xeon).", "rough r²SCAN bands, with their saddles and descents, in our DFT code, 53 runs (163 atoms): 326 to 4,961 s each on 4 vCPUs (AMD EPYC, Intel Xeon).", "r²SCAN saddle search and single point, in our DFT code, 5 runs (163 atoms): 236 to 595 s each on 8 vCPUs (AMD EPYC, Intel Xeon).", "single points in HSE06, DD-PBE0, HISS, with the search for lower states, in our DFT code, 10 runs (163 atoms): 584 to 1,707 s each on 16 vCPUs (AMD EPYC, Intel Xeon).", "HSE06 saddle search and single point, in our DFT code, 5 runs (163 atoms): 618 to 1,235 s each on 16 vCPUs (AMD EPYC, Intel Xeon).", "r²SCAN relaxation and single point, in our DFT code, 5 runs (163 atoms): 235 to 482 s each on 8 vCPUs (AMD EPYC, Intel Xeon).", "HSE06 relaxation and single point, in our DFT code, 5 runs (163 atoms): 372 to 1,087 s each on 16 vCPUs (AMD EPYC, Intel Xeon).", "the whole cell's rough r²SCAN force constants, by finite differences, in our DFT code, 8 runs (163 atoms): 191 to 282 s each on one H100.", "single points in r²SCAN, HSE06, DD-PBE0, HISS, with the search for lower states, in our DFT code, 3 runs (163 atoms): 41 to 87 s each on one H100."]}